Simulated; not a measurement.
{"formula": "Ti9ZnAl2", "space_group": "P4/mmm", "property": "relaxed structure and formation energy", "method": {"name": "r²SCAN", "program": "dft", "known_error": "On alloys and other crystals with few anions or none in our tests, it missed measured formation enthalpies by 0.05 eV per atom and volumes by 1.5% on average. Its competing phases and elements may have used any of our builds. Put on one zero, their energies agreed within 0.13 meV per atom in nine of ten, but about one magnetic run in fifty ended in another state."}, "notes": ["A learned potential took the relaxation's first steps, and DFT finished it. No distortion of lower symmetry was looked for, except any that an order of spins or orbitals brings, so the crystal may be unstable against one.", "The hull is built from a list of measured and predicted phases of these elements, in the same method. Most of those were relaxed by a learned potential and then loosely by DFT, which in a few left the potential's cell as it was.", "In our tests the cohesive energies of 22 transition metals missed by 0.4 eV per atom on average, and a compound carries its elements' errors in proportion.", "The states at the Fermi level are averaged over about 0.1 eV.", "A label such as Ti1 counts that element's sites, in the structure's order.", "The formation energy is relative to ω-Ti (lower in r²SCAN than its usual form), hcp Zn and fcc Al.", "Our list of phases has no other structure of this formula, so none was compared."], "caution": "Some of these results are doubtful; see the notes after them.", "values": {"formation_energy_eV_per_atom": -0.22, "energy_above_hull_meV_per_atom": 22, "cohesive_energy_eV_per_atom": 4.45, "band_gap_eV": 0.0, "states_at_fermi_level_per_eV_per_atom": 0.89, "unenhanced_sommerfeld_coefficient_mJ_per_K2_per_mol_of_atoms": 2.11, "density_g_per_cm3": 4.63, "volume_Å3_per_atom": 16.44, "magnetic_order": "antiferromagnetic", "kind_of_order_is_decided_in_this_method": true, "net_moment_μB_per_formula_unit": 0.0, "dimensions_of_bonding": 3, "is_polar": false, "nearest_neighbours_Å": {"Ti–Ti": 2.84, "Ti–Zn": 2.84, "Ti–Al": 2.85}, "neighbours": {"Ti1": "8 Ti at 2.84 Å and 4 Zn at 2.86 Å [cuboctahedron]", "Ti2": "8 Ti (4 at 2.86 and 4 at 2.87 Å) and 4 Al at 2.86 Å [cuboctahedron]", "Ti3": "8 Ti (4 at 2.84 and 4 at 2.87 Å) and 4 Al at 2.86 Å [cuboctahedron]", "Ti4": "8 Ti (4 at 2.84 and 4 at 2.86 Å), 2 Zn at 2.84 Å and 2 Al at 2.85 Å [cuboctahedron]", "Zn": "12 Ti (8 at 2.84 and 4 at 2.86 Å) [cuboctahedron]", "Al": "12 Ti (4 at 2.85 and 8 at 2.86 Å) [cuboctahedron]"}, "lowest_mixture_of_other_formulas": [{"formula": "Ti3Al", "space_group": "P6_3/mmc", "share_of_atoms": 0.667, "formation_energy_eV_per_atom": -0.296, "structure_is_from": "the Materials Project"}, {"formula": "Ti2Zn", "space_group": "I4/mmm", "share_of_atoms": 0.25, "formation_energy_eV_per_atom": -0.18, "structure_is_from": "the Materials Project"}, {"formula": "Ti", "share_of_atoms": 0.083}], "energy_above_that_mixture_meV_per_atom": 22}, "structure": {"cell": {"a": 4.046, "c": 12.055}, "sites": [["Ti", "1a", 0, 0, 0], ["Ti", "2e", 0, 0.5, 0.5], ["Ti", "2g", 0, 0, 0.3309], ["Ti", "4i", 0, 0.5, 0.1657], ["Zn", "1c", 0.5, 0.5, 0], ["Al", "2h", 0.5, 0.5, 0.332]], "relaxed_in": "r²SCAN", "before_relaxation": {"source": "a calculated one from the Alexandria database", "space_group": "P4/mmm", "cell": {"a": 4.036, "c": 12.102}, "sites": [["Ti", "1a", 0, 0, 0], ["Ti", "2e", 0, 0.5, 0.5], ["Ti", "2g", 0, 0, 0.332], ["Ti", "4i", 0, 0.5, 0.1662], ["Zn", "1c", 0.5, 0.5, 0], ["Al", "2h", 0.5, 0.5, 0.332]]}}, "notes_on_the_results": {"notes": ["DFT often gives a metal weak moments that the real one lacks, so this one's may not be real."]}, "run_times": {"relaxation_and_ground_state": ["The learned potential PET-MAD, first guess at the structure, which DFT may not use (12 atoms): 12 s on 4 vCPUs (AMD EPYC).", "r²SCAN single point, 13 runs (12 atoms): from 13 s (256 k-points, light settings) to 39 s (256 k-points, spin-polarised, light settings) on 4 vCPUs (AMD EPYC), summing to 6.3 min.", "r²SCAN single point, 6 runs (spin-polarised): from 13 s (12 atoms, 256 k-points, light settings) to 39 s (24 atoms, 242 k-points) on 16 vCPUs (AMD EPYC), summing to 2.4 min.", "r²SCAN relaxation, 5 runs (spin-polarised): from 20 s (24 atoms, 98 k-points, 4 steps) to 29 s (12 atoms, 243 k-points, 4 steps) on 16 vCPUs (AMD EPYC), summing to 2.1 min.", "r²SCAN single point with band energies (24 atoms, 242 k-points, bands at 70 k-points, spin-polarised): 60 s on 16 vCPUs (AMD EPYC).", "Together these used 1.9 vCPU-hours."]}}